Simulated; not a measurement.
{"material": "amorphous Hf₀.₇Si₀.₃O₂ on 4H-SiC", "family": "amorphous insulators on GaN and silicon carbide", "design": {"channel": "4H-SiC", "host": "Hf", "guest": "Si", "share": 0.3, "nitrogen": 0}, "what": "one periodic stack of amorphous Hf₀.₇Si₀.₃O₂ and 4H-SiC(0001), with two interfaces", "formula": "Hf23C120H24O78Si130", "method": "Quenched from the melt with the learned potential PET-MAD, and partly relaxed in r²SCAN with the channel's inner planes held. The barriers use this stack's line-up, HSE06 edges for the channel, and dielectric-dependent PBE0 edges for the vibrating glass. The channel is two mirrored halves, whose backs are capped with hydrogen and face each other across a gap.", "check_against_measurements": {"summary": "Barriers for holes were compared with 18 photoemission values from three groups, mostly of simple oxides on GaN. A change of insulator within one group's values was 0.63 eV off, against 1.03 eV for predicting no change, but among the metal oxides alone it was hardly better than predicting no change. Barriers for electrons failed the same check (1.6 eV off, no better than no change), and oxynitrides, the interface's own dipole and the other properties are unchecked.", "properties": {"barrier for holes": {"bar": "missed, with an error in a change of 0.63 eV, where 0.5 was allowed and predicting no change gives 1.03", "least_change_taken_as_resolved": "0.65 eV"}}, "failed": {"barrier for electrons": "an error in a change of 1.63 eV, against a bar of 0.50 and 1.60 for predicting no change"}}, "known_limit": "Against 12 measured cases on GaN and SiC, ten of this method's conduction edges were within about 0.8 eV, as often high as low. MgO's was about 3 eV too low, and that of an oxide of Al and Ti 1.5 eV too high. So a change in the barrier for electrons between insulators was no better than predicting none.", "caveats": ["By our own rule, a cell is partly crystallised if its cations' strongest Bragg peak is over half a perfect crystal's. Glassy ones have 0.15 to 0.4 of it, and some lie between.", "The hybrid's gaps of these glasses can miss those of real films by about 2 eV either way. Silica's is 9.9 eV against a measured 8.9 (Afanas'ev and Stesmans, 2000), and MgO's barriers on GaN are 2.3 eV for holes and 0.1 for electrons, against a measured 1.2 and 2.8 (Supardan and colleagues, 2019)."], "against_photoemission": "This very pair wasn't compared. In the check's HfO₂ on 4H-SiC, the insulator's conduction edge over the channel's valence edge is 0.23 eV above one group's measured value, and the barrier for holes is 0.57 eV above one group's measured value. This design may miss by another amount.", "quench_ps": 13.8, "partly_crystallised": false, "strongest_bragg_peak_of_the_cations": 0.332, "barriers_ev": {"electrons": 1.108, "holes": 2.657}, "r2scan_gap_at_one_k_point_ev": 2.795, "largest_force_left_ev_angstrom": 0.067, "structure_from_learned_potential": {"lattice_angstrom": [[9.228, 5.328, 0.0], [-9.228, 5.328, 0.0], [0.0, 0.0, 45.57]], "sites_fractional": [["Si", 0.995, 0.5021, 0.6018], ["Si", 0.1667, 0.8372, 0.6016], ["Si", 1.0, 0.0039, 0.601], ["Si", 0.1647, 0.3368, 0.6007], ["Si", 0.3319, 0.6699, 0.6011], ["Si", 0.3356, 0.1739, 0.6026], ["Si", 0.4986, 0.502, 0.6], ["Si", 0.6658, 0.8345, 0.6015], ["Si", 0.4997, 0.0005, 0.6024], ["Si", 0.6649, 0.3329, 0.601], ["Si", 0.8295, 0.6717, 0.6015], ["Si", 0.8335, 0.1683, 0.6017], ["C", 0.1642, 0.6685, 0.5882], ["C", 0.3335, 0.004, 0.5888], ["C", 0.1677, 0.1706, 0.5878], ["C", 0.3312, 0.5027, 0.5871], ["C", 0.4988, 0.8346, 0.5878], ["C", 0.5003, 0.3356, 0.5874], ["C", 0.665, 0.6686, 0.5871], ["C", 0.8326, 0.0023, 0.5876], ["C", 0.6662, 0.166, 0.5879], ["C", 0.8307, 0.5037, 0.5879], ["C", 0.9997, 0.836, 0.588], ["C", 0.9978, 0.3364, 0.5878], ["Si", 0.1661, 0.6668, 0.5464], ["Si", 0.3334, 0.0009, 0.5467], ["Si", 0.1672, 0.1673, 0.5463], ["Si", 0.3328, 0.5006, 0.5459], ["Si", 0.4998, 0.8336, 0.5463], ["Si", 0.4999, 0.3334, 0.5461], ["Si", 0.6666, 0.6669, 0.5459], ["Si", 0.833, 0.0005, 0.5462], ["Si", 0.6665, 0.166, 0.5464], ["Si", 0.8328, 0.5008, 0.5463], ["Si", 1.0, 0.8337, 0.5463], ["Si", 0.9994, 0.3339, 0.5462], ["C", 0.1667, 0.5, 0.5324], ["C", 0.3333, 0.8333, 0.5324], ["C", 0.1667, 1.0, 0.5324], ["C", 0.3333, 0.3333, 0.5324], ["C", 0.5, 0.6667, 0.5324], ["C", 0.5, 0.1667, 0.5324], ["C", 0.6667, 0.5, 0.5324], ["C", 0.8333, 0.8333, 0.5324], ["C", 0.6667, 1.0, 0.5324], ["C", 0.8333, 0.3333, 0.5324], ["C", 0.0, 0.6667, 0.5324], ["C", 0.0, 0.1667, 0.5324], ["Si", 0.1667, 0.5, 0.4909], ["Si", 0.3333, 0.8333, 0.4909], ["Si", 0.1667, 1.0, 0.4909], ["Si", 0.3333, 0.3333, 0.4909], ["Si", 0.5, 0.6667, 0.4909], ["Si", 0.5, 0.1667, 0.4909], ["Si", 0.6667, 0.5, 0.4909], ["Si", 0.8333, 0.8333, 0.4909], ["Si", 0.6667, 1.0, 0.4909], ["Si", 0.8333, 0.3333, 0.4909], ["Si", 0.0, 0.6667, 0.4909], ["Si", 0.0, 0.1667, 0.4909], ["C", 0.1667, 0.6667, 0.477], ["C", 0.3333, 0.0, 0.477], ["C", 0.1667, 0.1667, 0.477], ["C", 0.3333, 0.5, 0.477], ["C", 0.5, 0.8333, 0.477], ["C", 0.5, 0.3333, 0.477], ["C", 0.6667, 0.6667, 0.477], ["C", 0.8333, 0.0, 0.477], ["C", 0.6667, 0.1667, 0.477], ["C", 0.8333, 0.5, 0.477], ["C", 0.0, 0.8333, 0.477], ["C", 0.0, 0.3333, 0.477], ["Si", 0.1667, 0.6667, 0.4356], ["Si", 0.3333, 0.0, 0.4356], ["Si", 0.1667, 0.1667, 0.4356], ["Si", 0.3333, 0.5, 0.4356], ["Si", 0.5, 0.8333, 0.4356], ["Si", 0.5, 0.3333, 0.4356], ["Si", 0.6667, 0.6667, 0.4356], ["Si", 0.8333, 0.0, 0.4356], ["Si", 0.6667, 0.1667, 0.4356], ["Si", 0.8333, 0.5, 0.4356], ["Si", 0.0, 0.8333, 0.4356], ["Si", 0.0, 0.3333, 0.4356], ["C", 1.0, 0.5, 0.4219], ["C", 0.1667, 0.8333, 0.4219], ["C", 0.0, 0.0, 0.4219], ["C", 0.1667, 0.3333, 0.4219], ["C", 0.3333, 0.6667, 0.4219], ["C", 0.3333, 0.1667, 0.4219], ["C", 0.5, 0.5, 0.4219], ["C", 0.6667, 0.8333, 0.4219], ["C", 0.5, 1.0, 0.4219], ["C", 0.6667, 0.3333, 0.4219], ["C", 0.8333, 0.6667, 0.4219], ["C", 0.8333, 0.1667, 0.4219], ["Si", 1.0, 0.5, 0.3804], ["Si", 0.1667, 0.8333, 0.3804], ["Si", 0.0, 0.0, 0.3804], ["Si", 0.1667, 0.3333, 0.3804], ["Si", 0.3333, 0.6667, 0.3804], ["Si", 0.3333, 0.1667, 0.3804], ["Si", 0.5, 0.5, 0.3804], ["Si", 0.6667, 0.8333, 0.3804], ["Si", 0.5, 1.0, 0.3804], ["Si", 0.6667, 0.3333, 0.3804], ["Si", 0.8333, 0.6667, 0.3804], ["Si", 0.8333, 0.1667, 0.3804], ["C", 0.1667, 0.6667, 0.3665], ["C", 0.3333, 0.0, 0.3665], ["C", 0.1667, 0.1667, 0.3665], ["C", 0.3333, 0.5, 0.3665], ["C", 0.5, 0.8333, 0.3665], ["C", 0.5, 0.3333, 0.3665], ["C", 0.6667, 0.6667, 0.3665], ["C", 0.8333, 0.0, 0.3665], ["C", 0.6667, 0.1667, 0.3665], ["C", 0.8333, 0.5, 0.3665], ["C", 0.0, 0.8333, 0.3665], ["C", 0.0, 0.3333, 0.3665], ["H", 0.1667, 0.6667, 0.343], ["H", 0.3333, 0.0, 0.343], ["H", 0.1667, 0.1667, 0.343], ["H", 0.3333, 0.5, 0.343], ["H", 0.5, 0.8333, 0.343], ["H", 0.5, 0.3333, 0.343], ["H", 0.6667, 0.6667, 0.343], ["H", 0.8333, 0.0, 0.343], ["H", 0.6667, 0.1667, 0.343], ["H", 0.8333, 0.5, 0.343], ["H", 0.0, 0.8333, 0.343], ["H", 0.0, 0.3333, 0.343], ["Si", 0.0022, 0.5024, 0.0023], ["Si", 0.1667, 0.8334, 0.0014], ["Si", 0.9976, 0.0045, 0.9973], ["Si", 0.1643, 0.3352, 0.9994], ["Si", 0.3315, 0.666, 0.9997], ["Si", 0.331, 0.1673, 0.0003], ["Si", 0.4988, 0.5023, 0.9982], ["Si", 0.6635, 0.8318, 0.9981], ["Si", 0.4957, 0.0013, 0.001], ["Si", 0.6712, 0.3372, 0.9994], ["Si", 0.8328, 0.6646, 0.9981], ["Si", 0.8306, 0.1631, 0.003], ["C", 0.1684, 0.6689, 0.0148], ["C", 0.332, 0.0019, 0.015], ["C", 0.1651, 0.168, 0.013], ["C", 0.3318, 0.4995, 0.0135], ["C", 0.4987, 0.8354, 0.0131], ["C", 0.5008, 0.3348, 0.0119], ["C", 0.6667, 0.6667, 0.0126], ["C", 0.8309, 0.9961, 0.014], ["C", 0.6637, 0.1671, 0.0139], ["C", 0.8333, 0.5012, 0.0144], ["C", 0.9984, 0.8355, 0.0118], ["C", 0.9983, 0.3325, 0.0147], ["Si", 0.1674, 0.6673, 0.0557], ["Si", 0.3332, 0.0003, 0.0558], ["Si", 0.1662, 0.1667, 0.0547], ["Si", 0.3332, 0.4998, 0.0548], ["Si", 0.5, 0.8337, 0.0549], ["Si", 0.5003, 0.3341, 0.0545], ["Si", 0.6668, 0.6668, 0.0543], ["Si", 0.833, 0.9983, 0.0551], ["Si", 0.6658, 0.1668, 0.0555], ["Si", 0.8328, 0.5003, 0.0554], ["Si", 0.9991, 0.8339, 0.0543], ["Si", 0.0002, 0.3333, 0.0557], ["C", 0.1667, 0.5, 0.0689], ["C", 0.3333, 0.8333, 0.0689], ["C", 0.1667, 1.0, 0.0689], ["C", 0.3333, 0.3333, 0.0689], ["C", 0.5, 0.6667, 0.0689], ["C", 0.5, 0.1667, 0.0689], ["C", 0.6667, 0.5, 0.0689], ["C", 0.8333, 0.8333, 0.0689], ["C", 0.6667, 1.0, 0.0689], ["C", 0.8333, 0.3333, 0.0689], ["C", 0.0, 0.6667, 0.0689], ["C", 0.0, 0.1667, 0.0689], ["Si", 0.1667, 0.5, 0.1105], ["Si", 0.3333, 0.8333, 0.1105], ["Si", 0.1667, 1.0, 0.1105], ["Si", 0.3333, 0.3333, 0.1105], ["Si", 0.5, 0.6667, 0.1105], ["Si", 0.5, 0.1667, 0.1105], ["Si", 0.6667, 0.5, 0.1105], ["Si", 0.8333, 0.8333, 0.1105], ["Si", 0.6667, 1.0, 0.1105], ["Si", 0.8333, 0.3333, 0.1105], ["Si", 0.0, 0.6667, 0.1105], ["Si", 0.0, 0.1667, 0.1105], ["C", 0.1667, 0.6667, 0.1243], ["C", 0.3333, 0.0, 0.1243], ["C", 0.1667, 0.1667, 0.1243], ["C", 0.3333, 0.5, 0.1243], ["C", 0.5, 0.8333, 0.1243], ["C", 0.5, 0.3333, 0.1243], ["C", 0.6667, 0.6667, 0.1243], ["C", 0.8333, 0.0, 0.1243], ["C", 0.6667, 0.1667, 0.1243], ["C", 0.8333, 0.5, 0.1243], ["C", 0.0, 0.8333, 0.1243], ["C", 0.0, 0.3333, 0.1243], ["Si", 0.1667, 0.6667, 0.1658], ["Si", 0.3333, 0.0, 0.1658], ["Si", 0.1667, 0.1667, 0.1658], ["Si", 0.3333, 0.5, 0.1658], ["Si", 0.5, 0.8333, 0.1658], ["Si", 0.5, 0.3333, 0.1658], ["Si", 0.6667, 0.6667, 0.1658], ["Si", 0.8333, 0.0, 0.1658], ["Si", 0.6667, 0.1667, 0.1658], ["Si", 0.8333, 0.5, 0.1658], ["Si", 0.0, 0.8333, 0.1658], ["Si", 0.0, 0.3333, 0.1658], ["C", 1.0, 0.5, 0.1795], ["C", 0.1667, 0.8333, 0.1795], ["C", 0.0, 0.0, 0.1795], ["C", 0.1667, 0.3333, 0.1795], ["C", 0.3333, 0.6667, 0.1795], ["C", 0.3333, 0.1667, 0.1795], ["C", 0.5, 0.5, 0.1795], ["C", 0.6667, 0.8333, 0.1795], ["C", 0.5, 1.0, 0.1795], ["C", 0.6667, 0.3333, 0.1795], ["C", 0.8333, 0.6667, 0.1795], ["C", 0.8333, 0.1667, 0.1795], ["Si", 1.0, 0.5, 0.221], ["Si", 0.1667, 0.8333, 0.221], ["Si", 0.0, 0.0, 0.221], ["Si", 0.1667, 0.3333, 0.221], ["Si", 0.3333, 0.6667, 0.221], ["Si", 0.3333, 0.1667, 0.221], ["Si", 0.5, 0.5, 0.221], ["Si", 0.6667, 0.8333, 0.221], ["Si", 0.5, 1.0, 0.221], ["Si", 0.6667, 0.3333, 0.221], ["Si", 0.8333, 0.6667, 0.221], ["Si", 0.8333, 0.1667, 0.221], ["C", 0.1667, 0.6667, 0.2349], ["C", 0.3333, 0.0, 0.2349], ["C", 0.1667, 0.1667, 0.2349], ["C", 0.3333, 0.5, 0.2349], ["C", 0.5, 0.8333, 0.2349], ["C", 0.5, 0.3333, 0.2349], ["C", 0.6667, 0.6667, 0.2349], ["C", 0.8333, 0.0, 0.2349], ["C", 0.6667, 0.1667, 0.2349], ["C", 0.8333, 0.5, 0.2349], ["C", 0.0, 0.8333, 0.2349], ["C", 0.0, 0.3333, 0.2349], ["H", 0.1667, 0.6667, 0.2583], ["H", 0.3333, 0.0, 0.2583], ["H", 0.1667, 0.1667, 0.2583], ["H", 0.3333, 0.5, 0.2583], ["H", 0.5, 0.8333, 0.2583], ["H", 0.5, 0.3333, 0.2583], ["H", 0.6667, 0.6667, 0.2583], ["H", 0.8333, 0.0, 0.2583], ["H", 0.6667, 0.1667, 0.2583], ["H", 0.8333, 0.5, 0.2583], ["H", 0.0, 0.8333, 0.2583], ["H", 0.0, 0.3333, 0.2583], ["O", 0.9768, 0.5031, 0.6381], ["O", 0.8191, 0.1471, 0.9673], ["Hf", 0.349, 0.8961, 0.6703], ["O", 0.9927, 0.3349, 0.6869], ["Hf", 0.3411, 0.5129, 0.6594], ["O", 0.421, 0.6715, 0.7528], ["Si", 0.0069, 0.1241, 0.7578], ["O", 0.6442, 0.7558, 0.8982], ["O", 0.6852, 0.863, 0.8492], ["Hf", 0.2501, 0.8011, 0.8956], ["Hf", 0.7964, 0.0154, 0.8119], ["Hf", 0.8032, 0.3173, 0.6656], ["O", 0.0236, 0.1903, 0.838], ["O", 0.1603, 0.6994, 0.6878], ["O", 0.0464, 0.6377, 0.9081], ["O", 0.4733, 0.3598, 0.6895], ["O", 0.3623, 0.5293, 0.9025], ["Hf", 0.6633, 0.4083, 0.7144], ["O", 0.1093, 0.7875, 0.7412], ["O", 0.4358, 0.013, 0.8007], ["O", 0.1922, 0.8505, 0.9655], ["O", 0.062, 0.2164, 0.8973], ["O", 0.1954, 0.2057, 0.682], ["O", 0.5647, 0.1816, 0.9058], ["Si", 0.0939, 0.2966, 0.8662], ["O", 0.3421, 0.0624, 0.686], ["O", 0.5184, 0.6599, 0.684], ["O", 0.9585, 0.9615, 0.8138], ["O", 0.0008, 0.0144, 0.6365], ["O", 0.4044, 0.2771, 0.804], ["O", 0.8359, 0.7279, 0.8573], ["O", 0.1658, 0.83, 0.6383], ["O", 0.9371, 0.7931, 0.6912], ["O", 0.5188, 0.5618, 0.7915], ["Hf", 0.6851, 0.1683, 0.937], ["O", 0.2831, 0.9737, 0.9165], ["O", 0.6627, 0.3902, 0.7884], ["Hf", 0.2353, 0.7157, 0.7292], ["O", 0.0838, 0.4998, 0.7394], ["O", 0.8495, 0.1814, 0.6385], ["O", 0.3243, 0.1442, 0.964], ["O", 0.6449, 0.8493, 0.7888], ["O", 0.8791, 0.5225, 0.8269], ["O", 0.8169, 0.5027, 0.6829], ["Hf", 0.9852, 0.7956, 0.8239], ["O", 0.4927, 0.988, 0.6381], ["Si", 0.3181, 1.0, 0.951], ["Si", 0.5925, 0.32, 0.8868], ["O", 0.1654, 0.3447, 0.637], ["O", 0.3361, 0.6624, 0.9642], ["Si", 0.4108, 0.4546, 0.8784], ["O", 0.6764, 0.2434, 0.7009], ["O", 0.4748, 0.3659, 0.8957], ["O", 0.9527, 0.9628, 0.7458], ["O", 0.4262, 0.8051, 0.9129], ["O", 0.8388, 0.6448, 0.9626], ["O", 0.4942, 0.5119, 0.9627], ["Hf", 0.7425, 0.7828, 0.6729], ["O", 0.8326, 0.6898, 0.6379], ["O", 0.6687, 0.3192, 0.6363], ["Si", 0.4923, 0.7017, 0.7873], ["O", 0.4053, 0.8907, 0.8619], ["O", 0.4808, 0.0189, 0.963], ["Hf", 0.5811, 0.2038, 0.8151], ["O", 0.6942, 0.6588, 0.719], ["Hf", 0.9124, 0.5479, 0.7829], ["Hf", 0.8857, 0.5158, 0.938], ["Si", 0.5178, 0.4117, 0.7836], ["Hf", 0.1802, 0.1526, 0.8183], ["Hf", 0.9501, 0.5313, 0.8674], ["O", 0.8754, 0.7098, 0.7841], ["O", 0.3478, 0.1926, 0.6382], ["Hf", 0.9893, 0.6774, 0.6643], ["O", 0.5419, 0.5676, 0.8564], ["O", 0.0537, 0.4242, 0.8653], ["Hf", 0.5905, 0.911, 0.8842], ["O", 0.8306, 0.5282, 0.7419], ["O", 0.6436, 0.8193, 0.9627], ["O", 0.0159, 0.5163, 0.9671], ["O", 0.3737, 0.706, 0.8083], ["O", 0.2684, 0.3462, 0.8572], ["O", 0.1519, 0.1823, 0.7777], ["O", 0.7192, 0.1416, 0.8261], ["Si", 0.0922, 0.3875, 0.7168], ["O", 0.1192, 0.737, 0.8564], ["O", 0.3274, 0.6659, 0.6379], ["Si", 0.3435, 0.2057, 0.6742], ["Hf", 0.9983, 0.1459, 0.6667], ["O", 0.4871, 0.5016, 0.6356], ["Hf", 0.4775, 0.5659, 0.724], ["Si", 0.685, 0.7213, 0.8651], ["O", 0.7358, 0.0491, 0.9105], ["Hf", 0.914, 0.7692, 0.7366], ["O", 0.8838, 0.1348, 0.7763], ["O", 0.833, 0.9819, 0.6861], ["O", 0.7612, 0.4546, 0.8931], ["O", 0.6941, 0.3395, 0.963], ["O", 0.9938, 0.0296, 0.9617], ["O", 0.5674, 0.2746, 0.853], ["Hf", 0.9897, 0.1898, 0.9382], ["O", 0.0575, 0.2359, 0.7304], ["O", 0.8823, 0.3243, 0.9249], ["O", 0.1088, 0.711, 0.7985], ["O", 0.1443, 0.3281, 0.9636], ["Hf", 0.4817, 0.6598, 0.9377], ["O", 0.4118, 0.8537, 0.7075], ["O", 0.6714, 0.8294, 0.6367], ["Hf", 0.299, 0.8368, 0.8214], ["O", 0.5011, 0.4065, 0.7472], ["O", 0.2652, 0.4832, 0.7048], ["O", 0.1924, 0.9745, 0.8279]]}, "structure_after_r2scan": {"lattice_angstrom": [[9.228, 5.328, 0.0], [-9.228, 5.328, 0.0], [0.0, 0.0, 45.57]], "sites_fractional": [["Si", 0.9961, 0.5, 0.6016], ["Si", 0.1677, 0.8357, 0.6017], ["Si", 0.0005, 0.0014, 0.6007], ["Si", 0.1657, 0.3348, 0.6011], ["Si", 0.3332, 0.67, 0.6008], ["Si", 0.3361, 0.1722, 0.6029], ["Si", 0.5, 0.5008, 0.6002], ["Si", 0.6667, 0.8326, 0.6014], ["Si", 0.5008, 0.9995, 0.6024], ["Si", 0.6659, 0.3316, 0.6011], ["Si", 0.8303, 0.6691, 0.6012], ["Si", 0.8345, 0.166, 0.6013], ["C", 0.1652, 0.6673, 0.5882], ["C", 0.3343, 0.0031, 0.589], ["C", 0.1684, 0.169, 0.588], ["C", 0.3322, 0.5019, 0.5875], ["C", 0.5003, 0.8341, 0.5878], ["C", 0.5007, 0.3342, 0.5876], ["C", 0.6658, 0.667, 0.587], ["C", 0.8331, 0.0002, 0.5875], ["C", 0.6671, 0.165, 0.5879], ["C", 0.8315, 0.5018, 0.5878], ["C", 0.0005, 0.8341, 0.588], ["C", 0.9993, 0.3348, 0.5879], ["Si", 0.1662, 0.6665, 0.5463], ["Si", 0.3335, 0.0008, 0.5468], ["Si", 0.1673, 0.1672, 0.5464], ["Si", 0.3329, 0.5003, 0.546], ["Si", 0.5002, 0.8335, 0.5463], ["Si", 0.5001, 0.3332, 0.5462], ["Si", 0.6666, 0.6665, 0.5459], ["Si", 0.8329, 0.0, 0.5462], ["Si", 0.6666, 0.1657, 0.5464], ["Si", 0.8328, 0.5004, 0.5463], ["Si", 0.0002, 0.8333, 0.5463], ["Si", 0.9997, 0.3336, 0.5462], ["C", 0.1667, 0.5, 0.5324], ["C", 0.3333, 0.8333, 0.5324], ["C", 0.1667, 1.0, 0.5324], ["C", 0.3333, 0.3333, 0.5324], ["C", 0.5, 0.6667, 0.5324], ["C", 0.5, 0.1667, 0.5324], ["C", 0.6667, 0.5, 0.5324], ["C", 0.8333, 0.8333, 0.5324], ["C", 0.6667, 1.0, 0.5324], ["C", 0.8333, 0.3333, 0.5324], ["C", 0.0, 0.6667, 0.5324], ["C", 0.0, 0.1667, 0.5324], ["Si", 0.1667, 0.5, 0.4909], ["Si", 0.3333, 0.8333, 0.4909], ["Si", 0.1667, 1.0, 0.4909], ["Si", 0.3333, 0.3333, 0.4909], ["Si", 0.5, 0.6667, 0.4909], ["Si", 0.5, 0.1667, 0.4909], ["Si", 0.6667, 0.5, 0.4909], ["Si", 0.8333, 0.8333, 0.4909], ["Si", 0.6667, 1.0, 0.4909], ["Si", 0.8333, 0.3333, 0.4909], ["Si", 0.0, 0.6667, 0.4909], ["Si", 0.0, 0.1667, 0.4909], ["C", 0.1667, 0.6667, 0.477], ["C", 0.3333, 0.0, 0.477], ["C", 0.1667, 0.1667, 0.477], ["C", 0.3333, 0.5, 0.477], ["C", 0.5, 0.8333, 0.477], ["C", 0.5, 0.3333, 0.477], ["C", 0.6667, 0.6667, 0.477], ["C", 0.8333, 0.0, 0.477], ["C", 0.6667, 0.1667, 0.477], ["C", 0.8333, 0.5, 0.477], ["C", 0.0, 0.8333, 0.477], ["C", 0.0, 0.3333, 0.477], ["Si", 0.1667, 0.6667, 0.4356], ["Si", 0.3333, 0.0, 0.4356], ["Si", 0.1667, 0.1667, 0.4356], ["Si", 0.3333, 0.5, 0.4356], ["Si", 0.5, 0.8333, 0.4356], ["Si", 0.5, 0.3333, 0.4356], ["Si", 0.6667, 0.6667, 0.4356], ["Si", 0.8333, 0.0, 0.4356], ["Si", 0.6667, 0.1667, 0.4356], ["Si", 0.8333, 0.5, 0.4356], ["Si", 0.0, 0.8333, 0.4356], ["Si", 0.0, 0.3333, 0.4356], ["C", 1.0, 0.5, 0.4219], ["C", 0.1667, 0.8333, 0.4219], ["C", 0.0, 0.0, 0.4219], ["C", 0.1667, 0.3333, 0.4219], ["C", 0.3333, 0.6667, 0.4219], ["C", 0.3333, 0.1667, 0.4219], ["C", 0.5, 0.5, 0.4219], ["C", 0.6667, 0.8333, 0.4219], ["C", 0.5, 1.0, 0.4219], ["C", 0.6667, 0.3333, 0.4219], ["C", 0.8333, 0.6667, 0.4219], ["C", 0.8333, 0.1667, 0.4219], ["Si", 1.0, 0.5, 0.3804], ["Si", 0.1667, 0.8333, 0.3804], ["Si", 0.0, 0.0, 0.3804], ["Si", 0.1667, 0.3333, 0.3804], ["Si", 0.3333, 0.6667, 0.3804], ["Si", 0.3333, 0.1667, 0.3804], ["Si", 0.5, 0.5, 0.3804], ["Si", 0.6667, 0.8333, 0.3804], ["Si", 0.5, 1.0, 0.3804], ["Si", 0.6667, 0.3333, 0.3804], ["Si", 0.8333, 0.6667, 0.3804], ["Si", 0.8333, 0.1667, 0.3804], ["C", 0.1667, 0.6667, 0.3665], ["C", 0.3333, 0.0, 0.3665], ["C", 0.1667, 0.1667, 0.3665], ["C", 0.3333, 0.5, 0.3665], ["C", 0.5, 0.8333, 0.3665], ["C", 0.5, 0.3333, 0.3665], ["C", 0.6667, 0.6667, 0.3665], ["C", 0.8333, 0.0, 0.3665], ["C", 0.6667, 0.1667, 0.3665], ["C", 0.8333, 0.5, 0.3665], ["C", 0.0, 0.8333, 0.3665], ["C", 0.0, 0.3333, 0.3665], ["H", 0.1667, 0.6667, 0.343], ["H", 0.3333, 0.0, 0.343], ["H", 0.1667, 0.1667, 0.343], ["H", 0.3333, 0.5, 0.343], ["H", 0.5, 0.8333, 0.343], ["H", 0.5, 0.3333, 0.343], ["H", 0.6667, 0.6667, 0.343], ["H", 0.8333, 0.0, 0.343], ["H", 0.6667, 0.1667, 0.343], ["H", 0.8333, 0.5, 0.343], ["H", 0.0, 0.8333, 0.343], ["H", 0.0, 0.3333, 0.343], ["Si", 0.003, 0.5006, 0.0023], ["Si", 0.1674, 0.8316, 0.0015], ["Si", 0.9986, 0.0013, 0.9979], ["Si", 0.1643, 0.3323, 0.9993], ["Si", 0.3326, 0.6641, 0.9996], ["Si", 0.3315, 0.1645, 1.0], ["Si", 0.4996, 0.4998, 0.9986], ["Si", 0.6646, 0.8302, 0.9986], ["Si", 0.4966, 0.999, 0.0011], ["Si", 0.672, 0.3351, 0.9992], ["Si", 0.8336, 0.6627, 0.9982], ["Si", 0.8326, 0.162, 0.003], ["C", 0.1691, 0.6672, 0.0146], ["C", 0.3328, 0.0001, 0.0149], ["C", 0.1664, 0.1662, 0.0129], ["C", 0.3321, 0.4975, 0.0134], ["C", 0.4992, 0.8336, 0.0132], ["C", 0.5014, 0.3323, 0.0117], ["C", 0.6677, 0.665, 0.0128], ["C", 0.832, 0.995, 0.0141], ["C", 0.6649, 0.1654, 0.0136], ["C", 0.8339, 0.4991, 0.0143], ["C", 0.9991, 0.8332, 0.0119], ["C", 0.9992, 0.3315, 0.0146], ["Si", 0.1676, 0.6669, 0.0556], ["Si", 0.3333, 1.0, 0.0558], ["Si", 0.1665, 0.1665, 0.0547], ["Si", 0.3329, 0.4993, 0.0548], ["Si", 0.4999, 0.8334, 0.0549], ["Si", 0.5004, 0.3335, 0.0544], ["Si", 0.6671, 0.6665, 0.0544], ["Si", 0.8331, 0.9981, 0.0552], ["Si", 0.6659, 0.1664, 0.0554], ["Si", 0.8328, 0.4998, 0.0553], ["Si", 0.9991, 0.8334, 0.0544], ["Si", 0.0003, 0.3331, 0.0556], ["C", 0.1667, 0.5, 0.0689], ["C", 0.3333, 0.8333, 0.0689], ["C", 0.1667, 1.0, 0.0689], ["C", 0.3333, 0.3333, 0.0689], ["C", 0.5, 0.6667, 0.0689], ["C", 0.5, 0.1667, 0.0689], ["C", 0.6667, 0.5, 0.0689], ["C", 0.8333, 0.8333, 0.0689], ["C", 0.6667, 1.0, 0.0689], ["C", 0.8333, 0.3333, 0.0689], ["C", 0.0, 0.6667, 0.0689], ["C", 0.0, 0.1667, 0.0689], ["Si", 0.1667, 0.5, 0.1105], ["Si", 0.3333, 0.8333, 0.1105], ["Si", 0.1667, 1.0, 0.1105], ["Si", 0.3333, 0.3333, 0.1105], ["Si", 0.5, 0.6667, 0.1105], ["Si", 0.5, 0.1667, 0.1105], ["Si", 0.6667, 0.5, 0.1105], ["Si", 0.8333, 0.8333, 0.1105], ["Si", 0.6667, 1.0, 0.1105], ["Si", 0.8333, 0.3333, 0.1105], ["Si", 0.0, 0.6667, 0.1105], ["Si", 0.0, 0.1667, 0.1105], ["C", 0.1667, 0.6667, 0.1243], ["C", 0.3333, 0.0, 0.1243], ["C", 0.1667, 0.1667, 0.1243], ["C", 0.3333, 0.5, 0.1243], ["C", 0.5, 0.8333, 0.1243], ["C", 0.5, 0.3333, 0.1243], ["C", 0.6667, 0.6667, 0.1243], ["C", 0.8333, 0.0, 0.1243], ["C", 0.6667, 0.1667, 0.1243], ["C", 0.8333, 0.5, 0.1243], ["C", 0.0, 0.8333, 0.1243], ["C", 0.0, 0.3333, 0.1243], ["Si", 0.1667, 0.6667, 0.1658], ["Si", 0.3333, 0.0, 0.1658], ["Si", 0.1667, 0.1667, 0.1658], ["Si", 0.3333, 0.5, 0.1658], ["Si", 0.5, 0.8333, 0.1658], ["Si", 0.5, 0.3333, 0.1658], ["Si", 0.6667, 0.6667, 0.1658], ["Si", 0.8333, 0.0, 0.1658], ["Si", 0.6667, 0.1667, 0.1658], ["Si", 0.8333, 0.5, 0.1658], ["Si", 0.0, 0.8333, 0.1658], ["Si", 0.0, 0.3333, 0.1658], ["C", 1.0, 0.5, 0.1795], ["C", 0.1667, 0.8333, 0.1795], ["C", 0.0, 0.0, 0.1795], ["C", 0.1667, 0.3333, 0.1795], ["C", 0.3333, 0.6667, 0.1795], ["C", 0.3333, 0.1667, 0.1795], ["C", 0.5, 0.5, 0.1795], ["C", 0.6667, 0.8333, 0.1795], ["C", 0.5, 1.0, 0.1795], ["C", 0.6667, 0.3333, 0.1795], ["C", 0.8333, 0.6667, 0.1795], ["C", 0.8333, 0.1667, 0.1795], ["Si", 1.0, 0.5, 0.221], ["Si", 0.1667, 0.8333, 0.221], ["Si", 0.0, 0.0, 0.221], ["Si", 0.1667, 0.3333, 0.221], ["Si", 0.3333, 0.6667, 0.221], ["Si", 0.3333, 0.1667, 0.221], ["Si", 0.5, 0.5, 0.221], ["Si", 0.6667, 0.8333, 0.221], ["Si", 0.5, 1.0, 0.221], ["Si", 0.6667, 0.3333, 0.221], ["Si", 0.8333, 0.6667, 0.221], ["Si", 0.8333, 0.1667, 0.221], ["C", 0.1667, 0.6667, 0.2349], ["C", 0.3333, 0.0, 0.2349], ["C", 0.1667, 0.1667, 0.2349], ["C", 0.3333, 0.5, 0.2349], ["C", 0.5, 0.8333, 0.2349], ["C", 0.5, 0.3333, 0.2349], ["C", 0.6667, 0.6667, 0.2349], ["C", 0.8333, 0.0, 0.2349], ["C", 0.6667, 0.1667, 0.2349], ["C", 0.8333, 0.5, 0.2349], ["C", 0.0, 0.8333, 0.2349], ["C", 0.0, 0.3333, 0.2349], ["H", 0.1667, 0.6667, 0.2583], ["H", 0.3333, 0.0, 0.2583], ["H", 0.1667, 0.1667, 0.2583], ["H", 0.3333, 0.5, 0.2583], ["H", 0.5, 0.8333, 0.2583], ["H", 0.5, 0.3333, 0.2583], ["H", 0.6667, 0.6667, 0.2583], ["H", 0.8333, 0.0, 0.2583], ["H", 0.6667, 0.1667, 0.2583], ["H", 0.8333, 0.5, 0.2583], ["H", 0.0, 0.8333, 0.2583], ["H", 0.0, 0.3333, 0.2583], ["O", 0.9793, 0.499, 0.6379], ["O", 0.8255, 0.1472, 0.9673], ["Hf", 0.352, 0.8855, 0.6698], ["O", 0.9909, 0.3221, 0.6871], ["Hf", 0.3431, 0.515, 0.6588], ["O", 0.439, 0.6374, 0.7543], ["Si", 0.0051, 0.1066, 0.7578], ["O", 0.6558, 0.7533, 0.9002], ["O", 0.6983, 0.8538, 0.8511], ["Hf", 0.2603, 0.7932, 0.8951], ["Hf", 0.8032, 0.9916, 0.8129], ["Hf", 0.805, 0.3105, 0.6647], ["O", 0.0377, 0.1683, 0.8384], ["O", 0.1602, 0.6903, 0.6875], ["O", 0.0531, 0.6284, 0.9074], ["O", 0.467, 0.3477, 0.6912], ["O", 0.3748, 0.5201, 0.9038], ["Hf", 0.671, 0.3981, 0.7148], ["O", 0.1106, 0.7873, 0.7397], ["O", 0.4411, 0.9804, 0.7998], ["O", 0.1926, 0.8475, 0.9655], ["O", 0.0705, 0.2029, 0.8976], ["O", 0.1874, 0.183, 0.6829], ["O", 0.574, 0.1604, 0.9032], ["Si", 0.1059, 0.2796, 0.866], ["O", 0.3444, 0.0519, 0.6853], ["O", 0.5186, 0.6514, 0.6848], ["O", 0.9628, 0.9373, 0.8143], ["O", 1.0, 0.007, 0.6363], ["O", 0.4078, 0.2457, 0.803], ["O", 0.8508, 0.7233, 0.8602], ["O", 0.1671, 0.8268, 0.6383], ["O", 0.9345, 0.782, 0.6913], ["O", 0.5372, 0.5355, 0.7953], ["Hf", 0.6923, 0.1662, 0.9372], ["O", 0.2896, 0.9649, 0.916], ["O", 0.6711, 0.36, 0.7892], ["Hf", 0.231, 0.7094, 0.7289], ["O", 0.0894, 0.4917, 0.7386], ["O", 0.85, 0.1744, 0.6381], ["O", 0.3247, 0.1388, 0.9636], ["O", 0.6584, 0.8218, 0.7902], ["O", 0.8909, 0.5204, 0.8279], ["O", 0.8249, 0.4949, 0.6834], ["Hf", 0.989, 0.7705, 0.8251], ["O", 0.4952, 0.987, 0.6381], ["Si", 0.3199, 0.9948, 0.9507], ["Si", 0.5962, 0.3012, 0.8853], ["O", 0.1689, 0.3421, 0.6375], ["O", 0.3392, 0.6608, 0.9641], ["Si", 0.4214, 0.4434, 0.8798], ["O", 0.6781, 0.2321, 0.6996], ["O", 0.4767, 0.3427, 0.8955], ["O", 0.941, 0.9445, 0.7452], ["O", 0.4371, 0.8022, 0.9126], ["O", 0.8405, 0.6422, 0.9626], ["O", 0.4972, 0.508, 0.963], ["Hf", 0.7401, 0.771, 0.6723], ["O", 0.8322, 0.6821, 0.6378], ["O", 0.6705, 0.3187, 0.6364], ["Si", 0.5068, 0.6713, 0.7884], ["O", 0.4133, 0.876, 0.8613], ["O", 0.4826, 0.0158, 0.9629], ["Hf", 0.5826, 0.1708, 0.8151], ["O", 0.6925, 0.6283, 0.7177], ["Hf", 0.9191, 0.5261, 0.7833], ["Hf", 0.8887, 0.5144, 0.9381], ["Si", 0.5276, 0.3853, 0.7846], ["Hf", 0.1839, 0.1235, 0.8168], ["Hf", 0.9585, 0.5115, 0.8685], ["O", 0.8897, 0.6931, 0.7843], ["O", 0.3479, 0.1909, 0.6386], ["Hf", 0.9905, 0.6726, 0.6639], ["O", 0.5586, 0.5587, 0.8592], ["O", 0.0578, 0.4019, 0.8638], ["Hf", 0.6056, 0.9123, 0.8849], ["O", 0.8362, 0.5114, 0.7426], ["O", 0.6476, 0.8184, 0.9632], ["O", 0.016, 0.5127, 0.967], ["O", 0.3889, 0.6793, 0.8094], ["O", 0.2811, 0.3405, 0.8581], ["O", 0.1515, 0.154, 0.7767], ["O", 0.7201, 0.1124, 0.829], ["Si", 0.0936, 0.3751, 0.7164], ["O", 0.1299, 0.7147, 0.8555], ["O", 0.3307, 0.6701, 0.6379], ["Si", 0.3404, 0.1943, 0.6746], ["Hf", 0.9953, 0.134, 0.6668], ["O", 0.4901, 0.5024, 0.636], ["Hf", 0.4747, 0.5329, 0.7225], ["Si", 0.6983, 0.7144, 0.8679], ["O", 0.7507, 0.0438, 0.9124], ["Hf", 0.9103, 0.7526, 0.7369], ["O", 0.8881, 0.1195, 0.7781], ["O", 0.8305, 0.9693, 0.686], ["O", 0.7621, 0.4392, 0.8914], ["O", 0.6968, 0.336, 0.9625], ["O", 0.9953, 0.0212, 0.9621], ["O", 0.57, 0.2548, 0.8515], ["Hf", 0.9914, 0.177, 0.9382], ["O", 0.0565, 0.2257, 0.7316], ["O", 0.8842, 0.3235, 0.9238], ["O", 0.1221, 0.6782, 0.7958], ["O", 0.1421, 0.3211, 0.9635], ["Hf", 0.4881, 0.6573, 0.9386], ["O", 0.4098, 0.8435, 0.7082], ["O", 0.6701, 0.823, 0.6367], ["Hf", 0.3056, 0.8046, 0.8208], ["O", 0.5104, 0.3858, 0.7485], ["O", 0.2644, 0.4652, 0.7037], ["O", 0.1969, 0.9457, 0.826]]}, "definitions": "The barrier for holes is the channel's valence edge less the insulator's, and that for electrons is the insulator's conduction edge less the channel's. By our own rule, the glass's valence edge passes over one filled level for every 20 anions, which in oxides usually puts it 0.2 to 0.7 eV under the highest, and with nitrogen can put it further. Its conduction edge passes over up to as many empty levels that are spread over fewer than ten atoms.", "run_times": ["r²SCAN and HSE06 on the channel's crystal (8 atoms): 8 s on 16 vCPUs (Intel Xeon).", "melt, quench and vibrations of the glass with PET-MAD, 6 runs (102 atoms): 1,969 to 2,621 s each on 4 vCPUs (AMD EPYC).", "r²SCAN relaxation of the glass in the DFT code, 6 runs (102 atoms): 174 to 953 s each on 16 vCPUs (AMD EPYC, Intel Xeon).", "levels of the glass in the DFT code, once with HSE06 and twice with dielectric-dependent PBE0, 6 runs (102 atoms): 341 to 704 s each on 16 vCPUs (AMD EPYC, Intel Xeon).", "melt and quench of the insulator on the channel with PET-MAD, 10 runs (279 atoms): 894 to 1,581 s each on 16 vCPUs (AMD EPYC, Intel Xeon).", "r²SCAN relaxation of the stack in the DFT code, 10 runs (375 atoms): 176 to 565 s each on 16 vCPUs (AMD EPYC, Intel Xeon)."]}